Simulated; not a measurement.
{"formula": "Fe3P", "space_group": "I-4", "property": "relaxed structure and ground state", "method": {"name": "revPBE+D3", "program": "dft", "in_general": "The crystal is relaxed with density functional theory in a plane-wave PAW code, using revPBE+D3, with spin. That is revPBE, a GGA functional, with the D3(BJ) correction for dispersion forces. DFT starts from a learned potential's guess (PET-MAD or PET-OMat) where that lies near the starting structure, and from the starting structure too where the guess goes far. A few collinear magnetic orders are tried wherever a moment survives, and the relaxation keeps the starting symmetry unless such an order lowers it. All this is at 0 K, for perfectly ordered crystals, without zero-point energy, spin–orbit coupling or a Hubbard U."}, "values": {"volume_Å3_per_atom": 10.68, "density_g_per_cm3": 7.71, "formation_energy_eV_per_atom": -0.464, "band_gap_eV": 0.0, "magnetic_order": "ferromagnetic", "net_spin_moment_μB_per_formula_unit": 5.37, "largest_atomic_spin_moment_μB": 2.12}, "structure": {"cell": {"a": 8.901, "c": 4.315}, "sites": [["Fe", "8g", 0.0303, 0.1381, 0.2385], ["Fe", "8g", 0.0786, 0.6058, 0.0171], ["Fe", "8g", 0.1723, 0.7203, 0.4925], ["P", "8g", 0.0434, 0.2092, 0.7425]], "relaxed_in": "revPBE+D3", "starting_structure": "a calculated one from the Materials Project", "before_relaxation": {"space_group": "I-4", "cell": {"a": 9.099, "c": 4.389}, "sites": [["Fe", "8g", 0.0269, 0.1384, 0.2481], ["Fe", "8g", 0.0817, 0.6032, 0.0112], ["Fe", "8g", 0.1709, 0.717, 0.4893], ["P", "8g", 0.0425, 0.2062, 0.7467]]}}, "notes_on_the_results": {"notes": ["Relaxed Fe₃P: space group I-4, 16 atoms in the primitive cell, 10.68 Å³ per atom, 7.71 g/cm³", "Neighbours: Fe1 has 4 P (1 at 2.23, 2 at 2.27 and 1 at 2.29 Å) and 10 Fe at 2.46 to 2.87 Å. Fe2 has 2 P at 2.27 and 2.30 Å and 12 Fe at 2.35 to 2.84 Å. Fe3 has 3 P (1 at 2.21, 1 at 2.29 and 1 at 2.36 Å) and 10 Fe at 2.44 to 2.78 Å. P has 9 Fe at 2.21 to 2.36 Å.", "Formation energy: −0.464 eV per atom, from ferromagnetic bcc Fe (space group Im-3m) and black P (space group Cmce; measured enthalpies usually start from red P or else from white P, which lies higher).", "Magnetism: ferromagnetic, with a net moment of 5.37 μB per formula unit (μ₀M = 1.464 T). The moments within atomic spheres, whose radii are about 0.4 of each atom's shortest bond and so grow with it, are Fe1 1.44, Fe2 2.12, Fe3 1.89, P −0.08 μB.", "This is the lowest state found from 24 collinear starts. On the structure relaxed from parallel spins, rougher runs with fewer k-points give the states these energies in meV per Fe, by the share of pairs that are opposed: parallel, 0; none of Fe2–Fe3 at 2.44 Å, none of Fe1–Fe3 at 2.46 Å, all at 2.52 Å and none at 2.59 Å, +44; all of Fe2–Fe3 at 2.44 Å, none of Fe1–Fe3 at 2.46 Å, none at 2.52 Å and none at 2.59 Å, +69. With each relaxed and with the full k-points, the best other state lies 38 meV per Fe higher. The list leaves out further states, from +83 up.", "Band gap (revPBE+D3): none, so it is a metal. The density of states at the Fermi level, averaged over about 0.1 eV, is 0.75 per eV per atom. Its spin polarisation is 20%, in favour of the minority spin."]}, "run_times": {"this_calculation": ["revPBE+D3 single point, 12 runs (16 atoms): from 12 s (48 k-points, spin-polarised) to 86 s (180 k-points, spin-polarised, light settings) on 4 vCPUs (AMD EPYC), summing to 7.8 min.", "revPBE+D3 single point, 9 runs (spin-polarised): from 13 s (16 atoms, 160 k-points, light settings) to 70 s (32 atoms, 252 k-points) on 16 vCPUs, summing to 4.7 min.", "revPBE+D3 relaxation, 3 runs (spin-polarised): from 28 s (16 atoms, 320 k-points, 6 steps) to 64 s (32 atoms, 108 k-points, 8 steps) on 16 vCPUs, summing to 2.1 min.", "revPBE+D3 single point, 6 runs (spin-polarised, light settings): from 79 s (16 atoms, 160 k-points) to 5.9 min (32 atoms, 90 k-points) on 16 vCPUs, summing to 22 min.", "revPBE+D3 single point, with its SCF unconverged (16 atoms, 160 k-points, spin-polarised, light settings): 4.9 min on 4 vCPUs (AMD EPYC).", "revPBE+D3 single point with band energies (16 atoms, 648 k-points, bands at 193 k-points, spin-polarised): 78 s on 16 vCPUs (Intel Xeon).", "s-dftd3, D3 dispersion energies at several volumes (16 atoms): 1 s on 4 vCPUs (AMD EPYC).", "Together these used 8.8 vCPU-hours."]}}